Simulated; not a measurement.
{"formula": "HfMnGa2", "space_group": "Pnma", "property": "orbital make-up of the electronic states", "method": {"name": "r²SCAN, with Löwdin's projections of the states", "program": "our DFT code", "known_error": "In our tests on 61 crystals, our DFT code and VASP agreed within 0.05 eV on a centre and 1 point on a share nine times in ten, but another choice of orbitals often changes a share by 10 to 60% of itself, and typically moves a centre by 0.1 eV, or by 0.3 for an early metal's d and 0.7 for a metal's p."}, "notes": ["Our DFT code projects the states on free atoms' orbitals, made orthogonal by Löwdin's method, and our own script averages over energy, so counts and shares are approximate.", "A shell's centre is the mean energy of the middle 80% of its filled states, over all its element's atoms, and its marks are the means around their 10% and 90% points. Its count includes its share of the bonds, so a formally empty shell has one too.", "Energies are from the Fermi level, and states are counted down to −12 eV, or −17 for Hf 5d, Ga 4s and Ga 4p. A shell may have gaps between its marks, so its centre is a mean and needn't be a level. Weight in a distant band can pull a mark far out, and the centre too.", "Densities of states are of both spins, and are converged to about 5%, except beside narrow peaks and in dips. Those at the Fermi level are averaged over about 0.1 eV, so beside a steep edge they take in its tail.", "The rest of the states lies in shells that aren't named, such as most elements' outer s, or in no orbital, as between the atoms. Most metals' empty p shells aren't projected on, so their neighbours' counts and shares take in part of that weight.", "These states are calculated without spin–orbit coupling, which would split Hf 5d.", "The remaining notes are on the crystal's structure and ground state.", "r²SCAN can give a metal moments that are too large, or that the real one lacks, and can choose the wrong order."], "caution": "The crystal's structure or ground state is in some doubt; see the notes after the results.", "structure": {"cell": {"a": 10.1, "b": 8.443, "c": 9.081}, "sites": [["Hf", "4c", 0.18, 0.25, 0.1664], ["Hf", "8d", 0.0454, 0.5223, 0.6683], ["Mn", "4a", 0, 0, 0], ["Mn", "8d", 0.2498, 0.0005, 0.4183], ["Ga", "4c", 0.0979, 0.25, 0.8564], ["Ga", "4c", 0.1259, 0.25, 0.4843], ["Ga", "4c", 0.3824, 0.25, 0.9398], ["Ga", "4c", 0.3968, 0.25, 0.381], ["Ga", "8d", 0.1821, 0.5845, 0.171]], "relaxed_in": "r²SCAN", "starting_structure": "a calculated one from the Materials Project"}, "values": {"filled_shells": {"Hf 5d": {"electrons_per_atom": 3.1, "centre_eV": -2.23, "lower_mark_eV": -6.2, "upper_mark_eV": -0.4}, "Mn 3d": {"electrons_per_atom": 5.7, "centre_eV": -2.67, "lower_mark_eV": -4.3, "upper_mark_eV": -0.8}, "Ga 4s": {"electrons_per_atom": 1.1, "centre_eV": -6.8, "lower_mark_eV": -9.8, "upper_mark_eV": -2.8}, "Ga 4p": {"electrons_per_atom": 2.3, "centre_eV": -3.35, "lower_mark_eV": -7.9, "upper_mark_eV": -0.9}}, "states_at_the_fermi_level_per_eV_per_atom": 0.51, "mean_states_per_eV_per_atom_in_ranges_from_the_fermi_level": {"−1.5 to 0 eV": 0.63, "−0.3 to 0 eV": 0.45, "0 to 0.3 eV": 0.48, "0 to 1.5 eV": 0.57}, "shares_at_the_fermi_level_percent": {"Mn 3d": 37, "Hf 5d": 36, "Ga 4p": 19, "Ga 4s": 3, "the rest": 4}, "states_at_the_fermi_level_per_eV_per_atom_of_its_element": {"Hf 5d": 0.74, "Mn 3d": 0.76, "Ga 4s": 0.029, "Ga 4p": 0.2}}, "ground_state": {"method": "r²SCAN", "program": "our DFT code", "energy_above_hull_meV_per_atom": 0, "magnetic_order": "ferrimagnetic"}, "notes_on_the_results": {"notes": ["Within 1.5 eV of the Fermi level the density of states, per eV and atom and averaged over about 0.1 eV, is highest (0.77) at −0.90 eV. Within 1.5 eV of the Fermi level it is lowest (0.41) at −0.20 eV.", "The remaining notes are on the crystal's structure and ground state.", "A non-collinear magnetic order, of which none was calculated, is likely to be lower.", "In its magnetic order, a distortion shifts atoms by up to 0.05 Å, which is averaged out in the structure that is given."]}, "run_times": {"this_property": ["Our DFT code, r²SCAN single point with density of states (48 atoms, 80 k-points, 448-point k-mesh for the density of states, spin-polarised): 50 min on 16 vCPUs (Intel Xeon)."]}}